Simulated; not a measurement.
{"material": "amorphous Si₄₄B₃₁C₂₀H₅ at 1.994 g/cm³", "family": "covalent amorphous films", "design": {"base": "Si", "second": "B", "second_percent": 31, "third": "H", "third_percent": 5, "fourth": "C", "fourth_percent": 20, "packing": 82}, "nominal_atomic_percent": {"B": 31.0, "C": 20.0, "H": 5.0, "Si": 44.0}, "method": "One cell of this glass, which learned potentials quenched from the melt and DFT then relaxed. One cell's values scatter about the glass's. Springs hindered gas molecules from forming while it was hot, and where there is Si they also hinder any O from bonding to C or H. The density is an input. So fast a quench leaves far more dangling bonds than a real film has, and the composition may really crystallise or unmix. VASP then calculated the cells in r²SCAN+rVV10 at one k-point, without spin. A cell counts as relaxed if no force is over 0.15 eV/Å. A learned potential proposes how the ions follow a strain or a field, and directions in which it slides are pinned. That can leave one cell's modulus a fifth too high. The moduli are Voigt's averages, an upper bound. Neighbours are counted within 0.4 Å of the sum of their covalent radii but not across four-membered rings, and their means are over the atoms other than hydrogen. The mean bond length averages each kind of bond's median, and leaves out bonds to hydrogen. The formation energy is from the elements' crystals and molecules, whose runs had their own cutoff and k-meshes, with no correction. The electrons' responses are plain r²SCAN's. The spectrum is of independent electrons on a finer mesh, with the empty bands raised by HSE06's shift. The index is at 633 nm, from ε∞ in a finite field, with that spectrum's dispersion. A defect's absorption can pull a cell's index below √ε∞.", "check_against_measurements": {"summary": "Against measurements on deposited films, at their measured densities, this method's mean error, and its root-mean-square error in a change, were: Young's modulus 15% high and 31% (9 cases, and 4 with no value); index 31% high and 76% (10 cases, and 7 with no value); dielectric constant κ 4% low and 23% (13 cases, and 1 with no value). Over amorphous materials of all sorts, they were 1% high and 2% for 50 bond lengths, and 1% high and 13% for 53 coordination numbers. The index did no better than predicting no change. No formation energy or thermal conductivity was compared.", "properties": {"Young's modulus": {"bar": "missed, with an error in a change of 31%, against a bar of 22% and 143% for predicting no change", "least_change_taken_as_resolved": "37%"}, "dielectric constant κ": {"bar": "missed, with an error in a change of 23%, against a bar of 15% and 40% for predicting no change", "least_change_taken_as_resolved": "27%"}, "mean bond length": {"bar": "missed, with an error in a change of 2.7% among films, against a bar of 2% and 22% for predicting no change", "least_change_taken_as_resolved": "4%"}, "mean coordination number": {"bar": "missed, with an error in a change of 13% (15% among films), against a bar of 10% and 69% for predicting no change", "least_change_taken_as_resolved": "17%"}}, "failed": {"refractive index": "an error in a change of 76%, against a bar of 3.5% and 18% for predicting no change"}}, "atoms_in_the_cell": {"B": 33, "C": 21, "H": 5, "Si": 47}, "density_g_per_cm3": 1.994, "youngs_modulus_gpa": 111.133, "mean_coordination": 3.99, "mean_bond_length_angstrom": 2.022, "formation_energy_ev_per_atom": 0.402, "pressure_gpa": -5.398, "bulk_modulus_gpa": 65.438, "shear_modulus_gpa": 45.66, "failures": [], "structure_from_the_learned_potential": {"cubic_cell_side_angstrom": 11.722, "positions_angstrom": {"B": [[8.314, 1.602, 8.549], [10.663, 4.487, 4.002], [3.021, 10.008, 9.063], [9.938, 1.741, 0.897], [1.748, 3.16, 1.659], [4.431, 4.968, 3.933], [11.053, 8.911, 10.975], [3.158, 8.285, 9.198], [7.448, 7.82, 7.022], [6.055, 5.987, 7.014], [10.622, 10.817, 1.922], [1.824, 8.776, 0.1], [9.864, 8.722, 7.11], [9.269, 2.997, 7.681], [7.642, 5.919, 10.353], [4.557, 3.749, 2.576], [9.206, 11.141, 2.64], [3.147, 1.902, 4.268], [2.297, 4.33, 0.456], [5.228, 6.984, 10.986], [0.827, 10.793, 2.569], [9.282, 9.9, 6.049], [9.426, 8.306, 5.428], [5.713, 7.561, 9.018], [5.403, 11.146, 9.153], [3.121, 2.55, 2.62], [9.528, 2.482, 9.292], [4.79, 7.324, 6.388], [8.931, 2.765, 4.102], [9.555, 0.126, 0.932], [8.655, 9.853, 7.642], [1.618, 2.844, 3.599], [9.406, 5.998, 2.522]], "C": [[0.698, 10.515, 8.001], [4.475, 7.996, 10.015], [8.059, 7.509, 5.543], [6.46, 6.757, 10.096], [5.936, 7.548, 7.435], [0.395, 9.3, 0.342], [11.433, 8.14, 9.642], [5.625, 3.881, 3.85], [9.123, 5.931, 9.834], [0.05, 2.133, 3.649], [7.829, 5.875, 2.775], [9.435, 8.903, 11.088], [5.141, 6.59, 0.804], [0.066, 10.014, 1.501], [1.914, 10.896, 8.452], [3.17, 9.229, 0.846], [4.091, 10.858, 9.915], [8.633, 8.319, 8.024], [9.996, 6.426, 1.112], [10.451, 5.842, 3.712], [10.639, 3.027, 4.312]], "H": [[11.008, 6.818, 1.268], [5.942, 10.271, 8.535], [2.085, 0.253, 8.53], [2.568, 1.115, 4.957], [3.668, 0.043, 10.353]], "Si": [[9.98, 11.683, 5.698], [6.199, 2.164, 6.773], [5.248, 4.271, 7.637], [0.878, 7.249, 6.392], [4.174, 0.688, 2.782], [7.211, 7.469, 3.854], [4.839, 2.721, 5.03], [4.56, 9.529, 11.201], [11.659, 8.814, 7.904], [10.275, 5.267, 11.256], [11.358, 2.303, 8.346], [11.403, 5.38, 7.225], [11.646, 2.337, 1.794], [8.46, 1.895, 5.974], [8.946, 11.422, 8.867], [9.224, 5.088, 8.025], [2.707, 4.093, 4.873], [9.355, 3.077, 11.244], [4.891, 6.988, 4.318], [7.514, 4.368, 3.96], [10.818, 3.336, 6.231], [11.064, 0.036, 7.801], [3.975, 7.69, 1.966], [1.432, 7.502, 10.215], [7.792, 5.675, 6.075], [5.448, 3.297, 9.805], [1.008, 5.217, 10.838], [3.777, 5.346, 1.441], [2.611, 1.35, 0.86], [5.475, 2.956, 0.937], [2.713, 10.803, 1.887], [2.905, 4.611, 7.248], [7.98, 9.383, 2.44], [6.283, 0.856, 1.693], [1.066, 4.166, 8.709], [10.921, 7.251, 4.729], [6.59, 10.396, 0.649], [6.288, 1.268, 8.933], [8.799, 7.866, 0.775], [3.03, 7.052, 7.364], [9.494, 7.765, 9.565], [6.989, 6.189, 1.062], [7.185, 4.059, 11.369], [3.581, 3.058, 11.206], [8.693, 10.677, 11.157], [8.51, 1.296, 2.565], [11.376, 0.225, 3.798]]}}, "structure_relaxed_by_dft": {"cubic_cell_side_angstrom": 11.722, "positions_angstrom": {"B": [[8.29, 1.568, 8.599], [10.665, 4.433, 3.975], [2.994, 10.066, 9.089], [9.952, 1.766, 0.896], [1.726, 3.268, 1.674], [4.435, 4.968, 3.923], [11.033, 8.92, 10.936], [3.16, 8.352, 9.266], [7.385, 7.782, 7.024], [6.183, 5.978, 7.17], [10.717, 10.786, 2.029], [1.838, 8.848, 0.06], [9.82, 8.656, 7.073], [9.322, 2.941, 7.615], [7.64, 5.882, 10.306], [4.526, 3.784, 2.542], [9.225, 11.138, 2.602], [3.107, 1.916, 4.251], [2.312, 4.375, 0.447], [5.219, 6.957, 10.942], [0.808, 10.734, 2.549], [9.48, 9.975, 6.212], [9.429, 8.187, 5.486], [5.669, 7.535, 9.045], [5.42, 11.151, 9.174], [3.117, 2.562, 2.585], [9.498, 2.55, 9.264], [4.725, 7.395, 6.397], [8.928, 2.769, 4.065], [9.557, 0.118, 0.951], [8.741, 9.794, 7.75], [1.593, 2.825, 3.579], [9.393, 5.999, 2.517]], "C": [[0.671, 10.543, 7.989], [4.47, 8.041, 10.07], [8.005, 7.549, 5.544], [6.434, 6.659, 10.011], [5.861, 7.552, 7.441], [0.403, 9.313, 0.248], [11.4, 8.15, 9.596], [5.642, 3.88, 3.813], [9.135, 5.899, 9.84], [0.088, 2.058, 3.646], [7.826, 5.899, 2.775], [9.419, 8.885, 11.078], [5.177, 6.612, 0.772], [0.058, 9.961, 1.476], [1.885, 10.942, 8.462], [3.179, 9.222, 0.844], [4.083, 10.91, 9.924], [8.577, 8.276, 8.04], [10.017, 6.414, 1.129], [10.447, 5.8, 3.686], [10.673, 2.977, 4.294]], "H": [[11.037, 6.784, 1.315], [5.994, 10.246, 8.628], [2.041, 0.308, 8.535], [2.556, 1.107, 4.947], [3.671, 0.118, 10.336]], "Si": [[9.941, 0.022, 5.639], [6.172, 2.178, 6.757], [5.302, 4.27, 7.727], [0.841, 7.264, 6.397], [4.166, 0.695, 2.791], [7.193, 7.486, 3.832], [4.885, 2.646, 4.93], [4.564, 9.58, 11.215], [11.681, 8.833, 7.893], [10.292, 5.264, 11.276], [11.388, 2.3, 8.319], [11.461, 5.345, 7.236], [11.683, 2.319, 1.764], [8.42, 1.949, 5.937], [8.958, 11.44, 8.922], [9.283, 5.045, 8.053], [2.73, 4.078, 4.852], [9.383, 3.082, 11.222], [4.865, 7.015, 4.262], [7.511, 4.383, 3.928], [10.87, 3.345, 6.211], [11.031, 0.051, 7.786], [3.951, 7.67, 1.922], [1.361, 7.468, 10.216], [7.856, 5.673, 6.105], [5.424, 3.246, 9.877], [1.002, 5.213, 10.86], [3.737, 5.414, 1.427], [2.516, 1.324, 0.897], [5.458, 2.985, 0.917], [2.716, 10.787, 1.922], [2.964, 4.607, 7.254], [7.97, 9.397, 2.407], [6.298, 0.908, 1.698], [1.119, 4.151, 8.731], [10.933, 7.22, 4.686], [6.57, 10.447, 0.643], [6.271, 1.275, 8.921], [8.803, 7.86, 0.786], [2.955, 7.042, 7.38], [9.479, 7.729, 9.575], [7.001, 6.207, 1.048], [7.196, 4.051, 11.383], [3.509, 3.008, 11.232], [8.68, 10.66, 11.179], [8.537, 1.345, 2.537], [11.375, 0.203, 3.79]]}}, "run_times": ["melt and quenches on learned NEPs in LAMMPS, and an anneal on PET-MAD-S 1.6, 6 runs (102 to 106 atoms): 5,297 to 5,809 s each on 4 vCPUs (AMD EPYC).", "r²SCAN+rVV10 relaxation in VASP, 6 runs (102 to 106 atoms): 1,166 to 1,955 s each on 16 vCPUs (AMD EPYC, Intel Xeon).", "r²SCAN response to a field in VASP, 4 runs (105 to 106 atoms): 1,342 to 2,038 s each on 16 vCPUs (AMD EPYC, Intel Xeon).", "r²SCAN+rVV10 force constants in VASP, with no result: 565 s on 16 vCPUs (AMD EPYC).", "r²SCAN+rVV10 elastic constants in VASP, 6 runs (102 to 106 atoms): 1,312 to 3,798 s each on 16 vCPUs (AMD EPYC).", "HSE06 levels in VASP, 4 runs (105 to 106 atoms): 80 to 119 s each on 16 vCPUs (AMD EPYC).", "r²SCAN optical spectrum in VASP, 4 runs (105 to 106 atoms): 636 to 993 s each on 16 vCPUs (AMD EPYC).", "r²SCAN+rVV10 force constants in VASP, 3 runs (105 to 106 atoms): 749 to 950 s each on 16 vCPUs (AMD EPYC)."]}